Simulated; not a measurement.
{"formula": "BaBiO2Cl", "space_group": "Cmcm", "property": "surface energy and band edges", "of": {"face": "(0 1 0)", "termination": "Cl, with Ba at 1.67 Å beneath it as cut"}, "method": {"name": "r²SCAN on a slab, with HSE06 for the band edges that are marked so", "program": "dft", "known_error": "In our tests on ten faces, ionisation energies were on average 0.4 eV off in HSE06 and 0.8 in r²SCAN, and up to 1.1 and 1.7 too low (MgO), and seven faces' affinities 0.3 and 0.4 eV off on average, and up to 0.9 and 1.2; the surface energy is untested."}, "notes": ["The cut parts a slightly buckled plane of atoms, and a face that ends in the whole plane can have very different values.", "The cut breaks 11.8 Ba–Cl (3.44 Å) bonds per nm², for the two new faces together.", "The slab is bare and stoichiometric. A learned potential (PET-OMat) chose its cut and starting positions, from which r²SCAN relaxed it, with its middle held. A reconstruction may have been missed.", "The remaining notes are on the crystal's structure and ground state.", "With spin–orbit coupling a gap in r²SCAN is usually too narrow, so it needn't be nearer the real one than the gap without."], "structure": {"cell": {"a": 5.919, "b": 13.066, "c": 5.712}, "sites": [["Ba", "4c", 0, 0.1186, 0.25], ["Bi", "4c", 0, 0.4244, 0.25], ["O", "8e", 0.2743, 0, 0], ["Cl", "4c", 0, 0.7535, 0.25]], "relaxed_in": "r²SCAN", "starting_structure": "a calculated one from the Materials Project", "slab": {"atoms": 30, "thickness_A": 19.6, "surface_cell": {"a": 5.71, "b": 5.92, "gamma": 90.0}}}, "values": {"surface_energy_J_per_m2": 0.32, "ionisation_energy_eV": 6.07, "electron_affinity_eV": 2.36, "ionisation_energy_hse06_eV": 6.52, "electron_affinity_hse06_eV": 2.18, "gap_at_face_eV": 3.7, "tensile_surface_stress_averaged_over_directions_N_per_m": -0.3, "outer_atoms_move_out_from_slab_middle_A": {"Cl": -0.4}}, "ground_state": {"method": "r²SCAN", "program": "dft", "energy_above_hull_meV_per_atom": 0, "magnetic_order": "none"}, "notes_on_the_results": {"notes": ["The values leave out spin–orbit coupling, which takes the crystal's gap from 3.70 to 3.39 eV, and can move both band edges.", "The remaining notes are on the crystal's structure and ground state.", "Without spin–orbit coupling, a wide gap in r²SCAN of an oxide of Bi is typically within about 10% of the measured edge of absorption."]}, "run_times": {"this_property": ["The learned potential PET-OMat, first guess at the structure, which DFT may not use (10 atoms): 9 s on 4 vCPUs (AMD EPYC).", "The learned potential PET-OMat, screening and relaxations of candidate slabs, 3 runs (at most 128 atoms): from 46 s (1 face) to 4.8 min (13 faces) on 16 vCPUs (AMD EPYC), summing to 7.4 min.", "r²SCAN relaxation in a fixed cell, 8 runs (cell with vacuum): from 12 s (20 atoms, 9 k-points, 5 steps) to 86 s (80 atoms, 4 k-points, 6 steps) on 16 vCPUs, summing to 4.8 min.", "r²SCAN single point, 9 runs: from 8 s (10 atoms, 4×4×4 k-mesh) to 52 s (30 atoms, 8 k-points, cell with vacuum) on 4 vCPUs (AMD EPYC), summing to 3.8 min.", "r²SCAN single point, 6 runs (cell with vacuum): from 15 s (50 atoms, 2 k-points) to 52 s (80 atoms, 6 k-points) on 16 vCPUs, summing to 3.3 min.", "r²SCAN single point with band energies, 4 runs (cell with vacuum): from 35 s (30 atoms, 16 k-points, bands at 28 k-points) to 2.2 min (80 atoms, 6 k-points, bands at 17 k-points) on 16 vCPUs (AMD EPYC), summing to 5.2 min.", "r²SCAN single point with band energies (10 atoms, 36 k-points, bands at 1 k-point): 8 s on 4 vCPUs (AMD EPYC).", "HSE06 single point with band energies (10 atoms, 36 k-points, bands at 3 k-points): 17 s on 16 vCPUs (AMD EPYC).", "HSE06 single point, 4 runs (cell with vacuum): from 32 s (20 atoms, 9 k-points) to 76 s (50 atoms, 2 k-points) on 16 vCPUs (AMD EPYC), summing to 3.5 min.", "Together these used 6.8 vCPU-hours.", "These runs were for 4 cuts of its faces together."]}}